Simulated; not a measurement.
{"formula": "Rb2AgCu2Cl6", "space_group": "C2/m", "property": "magnetic ground state among collinear orders", "method": {"name": "r²SCAN+U+rVV10 (U = 3 eV on Cu)", "program": "dft", "known_error": "It can choose the wrong order, or give one to a crystal that really has none, and on three antiferromagnets of divalent Cu in our tests, r²SCAN with a U made the strongest coupling 1.3 to 1.9 times the measured one. Its competing phases and elements may have used any of our builds. Put on one zero, their energies agreed within 0.13 meV per atom in nine of ten, but about one magnetic run in fifty ended in another state."}, "caution": "Some of these results are doubtful; see the notes after them.", "structure": {"cell": {"a": 13.11, "b": 6.949, "c": 6.966, "beta": 116.9}, "sites": [["Rb", "4i", 0.2294, 0, 0.7005], ["Ag", "2a", 0, 0, 0], ["Cu", "4i", 0.4348, 0, 0.2909], ["Cl", "4i", 0.2507, 0, 0.1928], ["Cl", "8j", 0.0393, 0.2504, 0.2843]], "relaxed_in": "r²SCAN+U+rVV10 (U = 3 eV on Cu)", "starting_structure": "a calculated one from the Alexandria database"}, "values": {"magnetic_order": "none", "kind_of_order_is_decided_in_this_method": true, "net_moment_μB_per_formula_unit": 0.0}, "ground_state": {"method": "r²SCAN+U+rVV10", "program": "dft", "energy_above_hull_meV_per_atom": 40}, "notes_on_the_results": {"notes": ["No lower state came from starting with parallel or opposed spins.", "The ground state's Fermi level lies about 0.5 eV below a gap of about 2.4 eV, with 1 hole between them for every 11 atoms.", "The crystal comes out as a metal with its U, which suits insulators: a U favours moments, and an order of charges or orbitals that would open a gap can be missed."]}}